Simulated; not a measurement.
{"title": "A matched pair for the selective deposition of Mo: MoCp₂H₂, with no inhibitor, on Mo(110) and on Ta₂O₅", "precursor": "MoCp₂H₂ [bis(cyclopentadienyl)dihydridomolybdenum]", "co-reactant": "H₂ [hydrogen]", "series": ["Selective deposition: each precursor, with no inhibitor, on two surfaces. The first is bare Mo(110), and the second is amorphous Ta₂O₅ with 4.7 OH per nm²", "Selective deposition: MoCp₂H₂ [bis(cyclopentadienyl)dihydridomolybdenum], with no inhibitor, on two surfaces. The first is bare Mo(110), and the second is each member in turn"], "method": "Plane-wave PAW DFT, on periodic slabs. Learned potentials quenched any glass and proposed the poses and paths, and r²SCAN+rVV10 refined the lowest, so it gives the structures, bond lengths and charges. The other functionals' energies are single points on those structures, with hybrids only where the slab has a gap. A lower pose or path may exist, and only a few sorts of first reaction were searched.", "known_errors": "Such calculations failed our test of whether they predict a measured selectivity. A kinetic rule, which we fixed beforehand, turned their energies into a call of growth on one surface, on the other, or with no selectivity. It was right for 22 of 50 published cases (44%), where always saying “no selectivity” is right for 25. Of the 25 selective cases it got 6 and had 3 backwards, and it called 9 of the other 25 selective. Where all the functionals agreed it was right for 19 of 38. On 24 further cases it got 11, as does that same guess. This tests the slabs, the energies and that rule together, and says nothing of any one energy's accuracy. The simpler comparisons of rates that are given here weren't tested themselves, and neither they nor the methods' agreement should be read as a forecast of whether or where a film grows. Each surface is one small, ideal patch, which is taken to stay as it is. A rate is that of the most reactive site that was found, however scarce, so a face with few such sites can seem as reactive as one with many. Steps, grain boundaries, dirt, later reactions, the precursor's decomposition in the gas and the growth of nuclei are left out, so a ratio of first steps' rates isn't a film's selectivity. This method's transition states missed our check against measurements: r²SCAN+rVV10 put 18 of 19, mostly of small molecules on silicon and metals, lower against the gas than experiments do, and was off by 0.38 eV on average (76% of their mean size, or 3.7 decades in a rate at 250 °C), and rev-vdW-DF2 by 0.30 eV (59%). A second check judged r²SCAN+rVV10's mean errors by pass marks that we fixed beforehand. Its measurements are mostly of small molecules, and its desorptions mostly of weakly bound ones, near 200 K. The 55 free-energy barriers to desorption from metals were 22% off, mostly too high, which passes, but is no better than guessing one value for all (rev-vdW-DF2 was 30% off, mostly too low, and misses). Without Au and Ag r²SCAN+rVV10's error is 32%, which would miss. The 31 on bare oxides and graphite were 18% off, which passes (rev-vdW-DF2 was 29% off, and misses). The 20 prefactors of desorption were 1.5 decades off, mostly too high, which only just passes, but is no better than guessing one value for all. The 16 free-energy barriers to a first reaction on metals were 26% off, mostly too low, which misses (rev-vdW-DF2 was 26% off, mostly too low, and misses). The 14 free-energy barriers to a layer's decomposition on metals were 51% off, mostly too high, which misses, and is no better than guessing one value for all (rev-vdW-DF2 was 50% off, and misses). The worst was four times too high, in a perfect layer that left its fragments no free site, and 3 more layers gave no value. The 10 chances that a precursor reacts at a collision were 4.2 decades off, too high in 8, which misses, and is no better than guessing one value for all (rev-vdW-DF2 was 4.0 decades off, too high in 8, and misses). About half of those references are our estimates from the dose that saturates a face, whereas the calculation is for its best site. The 12 chances that H₂ or CH₄ reacts at a collision with a metal were 1.6 decades off, too high in 12, which passes (rev-vdW-DF2 was 1.0 decades off, too high in 10, and passes). The 43 full layers' densities were 27% off, which misses. On metals the outcome was right for 42 of 43 molecules that react on heating, and 18 of 27 that leave whole, which misses. Another 5 of its slowest cases hadn't ended. No rate was checked for a precursor of Mo, Ru or Hf, on a native oxide, or for any precursor on a layer. The Ta₂O₅ slab isn't in its lowest form. The values here count from the slab as it was prepared, unless they say otherwise.", "definitions": "Energies are electronic ones, in eV, with no zero-point term. A binding energy, a top and a reaction energy count from the surface and the molecule apart, and are negative where they lie lower. A reaction's top is its highest saddle, or what stands in for one, and its products may lie higher still. Its barrier is that top above the whole molecule's bound state, as it's given. No barrier was searched between that state and the gas or a path's start, so the desorption barrier is taken as the binding's size. A reaction's values are those of the site where its path was followed, and its product may lie lower at another. A table of the fastest reaction's rates takes each method's own fastest at each temperature. A star marks what is bound to the surface, and ·H a molecule or ligand that has taken up a hydrogen.", "rates": {"about": "Rates are by transition-state theory, from each named method's energies on r²SCAN+rVV10's structures, with a value for each temperature. The spread is the range of the methods' logarithms. rev-vdW-DF2 and optB88-vdW are close kin, so their agreement shows little. Gases are ideal, with their translation, rigid rotation, symmetry number and spin. Calculated vibrations are r²SCAN+rVV10's harmonic ones, of the whole molecule and of the surface's light atoms that it engages. A small imaginary one counts as real, and any under 50 cm⁻¹ is raised to that. Estimated vibrations come from a rule of ours, which turns a gas's rigid motions into soft vibrations and is fitted to calculated ones, so their prefactors are only typical ones. On 919 calculated states, most of them outside that fit, it misses the free energy's thermal part by 12% on average (about 13-fold in a rate at 280 °C), and by far more with bulky ligands, so it's shifted to match a like calculated state where there is one. Every site is taken to cover 0.2 nm², to match the calculated one, to ignore its neighbours and to trap each molecule that strikes it while it's empty. Desorption follows from that by detailed balance. “At once” marks a constant over kT/h, about 10¹³ s⁻¹, where this theory fails and no spread is given. A reaction's rate is how fast an unreacted site is converted for good, if that were its only reaction. A product can fall back until its by-product leaves, or until a further step uses it up, which is assumed to take a second. Only the time that a site spends unreacted is counted, so a rate can exceed that step's. An H atom that splits off an arriving molecule on a metal is assumed not to return. The rate includes the wait for a molecule, so it can't exceed the collisions, and methods that all reach that limit may still differ on the barrier. Tunnelling, other conformers and a weakly bound molecule's free gliding are left out, so the spread isn't the whole error. These are single steps on an ideal face, and not rates of growth.", "celsius": [150, 250, 350], "pressures_Pa": {"precursor": 10, "co-reactant": 100}}, "surfaces": {"Mo(110)": {"is": "bare Mo(110)", "work_function_eV": {"r²SCAN+rVV10": 4.74}}, "Ta₂O₅": {"is": "amorphous Ta₂O₅ with 4.7 OH per nm²", "note": "This is one patch of 1.3 nm² of one glass, whose sites differ from each other and from other patches'.", "slab's_band_edges_from_the_vacuum_eV": {"r²SCAN+rVV10": {"highest_filled": -6.63, "lowest_empty": -2.87}, "HSE06-D3(BJ)": {"highest_filled": -7.41, "lowest_empty": -2.54}}}}, "precursor_on_the_clean_surfaces": {"Mo(110)": {"cell": "1.12 nm², 64 atoms before the gas, 3×3 k-points and 510 eV", "doubts": ["Some of these results are doubtful; see the notes after them."], "whole_molecule": {"held_by": "4 bonds between its Mo and the face's Mo, 7 bonds between its C and the face's Mo and 2 bonds between its H and the face's Mo", "shortest_distances_Å": {"its Mo to the face's Mo": 2.64, "its C to the face's Mo": 2.18, "its H to the face's Mo": 1.93}, "its_most_stretched_bond": "Mo–C, by 85%", "bader_charge_of_the_bound_molecule_e": -1.65, "binding_energy_eV": {"r²SCAN+rVV10": -3.6, "rev-vdW-DF2": -3.22, "optB88-vdW": -3.04, "spread": "0.56 eV (16%)"}, "vibrations": "calculated", "desorption": {"log10_prefactor_per_second_at_250_C": 18.3, "log10_rate_constant_per_second": {"r²SCAN+rVV10": [-25.8, -17.3, -11.6], "rev-vdW-DF2": [-21.2, -13.6, -8.5], "optB88-vdW": [-19.2, -12.0, -7.1], "spread": [6.6, 5.3, 4.5]}}}, "fastest_reaction_by_r²SCAN+rVV10_at_250_C": {"equation": "MoCp₂H₂ → MoH(C₅H₅)₂* + H*", "doubts": ["Some of these results are doubtful; see the notes after them."], "sort": "scission of its Mo–H bond", "lengths_at_its_top_Å": {"Mo–H, parting": 1.85}, "bader_charge_of_the_gas's_atoms_at_its_end_e": -1.76, "top_eV": {"r²SCAN+rVV10": -3.27, "rev-vdW-DF2": -2.91, "optB88-vdW": -2.75, "spread": "0.52 eV (16%)"}, "reaction_energy_eV": {"r²SCAN+rVV10": -4.38, "rev-vdW-DF2": -3.92, "optB88-vdW": -3.73, "spread": "0.65 eV (15%)"}, "vibrations": "calculated", "log10_prefactor_per_second_at_250_C": 12.9, "notes_on_the_results": {"doubts": ["Another proposed path, which might be lower, came to nothing in DFT.", "Its saddle is very loose, or another motion's."]}}, "log10_rate_of_the_fastest_reaction_per_site_per_second": {"r²SCAN+rVV10": [4.2, 4.2, 4.1], "rev-vdW-DF2": [4.2, 4.2, 4.1], "optB88-vdW": [4.2, 4.2, 4.1], "spread": [0.0, 0.0, 0.0]}, "other_reactions": [{"equation": "MoCp₂H₂ → C₁₀H₁₁Mo* + H*, by C–H scission", "r²SCAN+rVV10": {"top_eV": -3.1, "reaction_energy_eV": -3.77}}], "notes_on_the_results": {"doubts": ["The bound molecule has a bond far longer than in the gas (Mo–C, by 85%), so it's only loosely called whole. Its binding, and the barriers that count from it, are those of a molecule that has already opened or partly come apart."]}}, "Ta₂O₅": {"cell": "1.27 nm², 102 atoms before the gas, 1×1 k-points and 540 eV", "whole_molecule": {"held_by": "1 dihydrogen bond between its H and the face's H", "shortest_distances_Å": {"its H to the face's H": 1.82}, "bader_charge_of_the_bound_molecule_e": 0.1, "binding_energy_eV": {"r²SCAN+rVV10": -1.33, "rev-vdW-DF2": -1.11, "optB88-vdW": -1.46, "HSE06-D3(BJ)": -1.6, "ωB97M-V": -1.49, "spread": "0.49 eV (37%)"}, "vibrations": "calculated", "desorption": {"log10_prefactor_per_second_at_250_C": 17.7, "log10_rate_constant_per_second": {"r²SCAN+rVV10": [3.2, 6.0, 7.9], "rev-vdW-DF2": [5.8, 8.1, 9.6], "optB88-vdW": [1.8, 4.8, 6.9], "HSE06-D3(BJ)": [0.1, 3.5, 5.7], "ωB97M-V": [1.3, 4.5, 6.6], "spread": [5.7, 4.6, 3.9]}}}, "fastest_reaction_by_r²SCAN+rVV10_at_250_C": {"equation": "O–H* + MoCp₂H₂ → O–MoH(C₅H₅)₂* + H₂", "sort": "exchange of its H with the face's O–H", "lengths_at_its_top_Å": {"O–H, parting": 1.96, "Mo–H, parting": 2.38, "H–H, forming": 0.76, "Mo–O, forming": 2.89}, "top_eV": {"r²SCAN+rVV10": 0.07, "rev-vdW-DF2": 0.18, "optB88-vdW": -0.11, "HSE06-D3(BJ)": 0.03, "ωB97M-V": 0.07, "spread": "0.29 eV"}, "reaction_energy_with_the_by_product_in_the_gas_eV": {"r²SCAN+rVV10": -1.1, "rev-vdW-DF2": -0.99, "optB88-vdW": -1.28, "HSE06-D3(BJ)": -1.08, "ωB97M-V": -1.08, "spread": "0.29 eV (26%)"}, "desorption_barrier_of_the_by_product_eV": {"r²SCAN+rVV10": 0.07, "rev-vdW-DF2": 0.07, "optB88-vdW": 0.09, "HSE06-D3(BJ)": 0.09, "ωB97M-V": 0.09, "spread": "0.02 eV"}, "vibrations": "calculated", "log10_prefactor_per_second_at_250_C": 12.9}, "log10_rate_of_the_fastest_reaction_per_site_per_second": {"r²SCAN+rVV10": [-3.3, -2.0, -1.8], "rev-vdW-DF2": [-3.6, -3.1, -2.7], "optB88-vdW": [-2.6, -0.4, -0.4], "HSE06-D3(BJ)": [-6.0, -2.5, -1.5], "ωB97M-V": [-5.2, -2.2, -1.8], "spread": [3.4, 2.7, 2.3]}, "other_reactions": [{"equation": "MoCp₂H₂ → MoH(C₅H₅)₂* + H*", "r²SCAN+rVV10": {"top_eV": 0.47, "reaction_energy_eV": -0.29}, "notes_on_the_results": {"doubts": ["At 250 °C its product mostly falls back."]}}, {"equation": "O–H* + MoCp₂H₂ → O–MoH₂(C₅H₅)* + CpH", "r²SCAN+rVV10": {"top_eV": 0.8, "reaction_energy_with_the_by_product_in_the_gas_eV": 1.04, "the_same_with_the_product_settled_to_a_lower_form_which_the_rates_do_not_use_eV": 0.94}}]}}, "co_reactant_on_the_clean_surface": {"Mo(110)": {"cell": "1.12 nm², 64 atoms before the gas, 3×3 k-points and 510 eV", "whole_molecule": {"held_by": "2 bonds between its H and the face's Mo", "shortest_distances_Å": {"its H to the face's Mo": 1.88}, "its_most_stretched_bond": "H–H, by 17%", "bader_charge_of_the_bound_molecule_e": -0.17, "binding_energy_eV": {"r²SCAN+rVV10": -0.5, "rev-vdW-DF2": -0.4, "optB88-vdW": -0.35, "spread": "0.15 eV (30%)"}, "vibrations": "calculated", "desorption": {"log10_prefactor_per_second_at_250_C": 14.5, "log10_rate_constant_per_second": {"r²SCAN+rVV10": [9.2, 10.2, 10.9], "rev-vdW-DF2": [10.3, 11.1, 11.7], "optB88-vdW": [10.9, 11.6, 12.1], "spread": [1.7, 1.4, 1.2]}}}, "fastest_reaction_by_r²SCAN+rVV10_at_250_C": {"equation": "H₂ → H* + H*", "sort": "scission of its H–H bond", "lengths_at_its_top_Å": {"H–H, parting": 1.06}, "bader_charge_of_the_gas's_atoms_at_its_end_e": -0.98, "barrier_eV": {"r²SCAN+rVV10": 0.05, "rev-vdW-DF2": 0.07, "optB88-vdW": 0.08, "spread": "0.03 eV"}, "top_eV": {"r²SCAN+rVV10": -0.45, "rev-vdW-DF2": -0.34, "optB88-vdW": -0.27, "spread": "0.18 eV (40%)"}, "reaction_energy_eV": {"r²SCAN+rVV10": -1.62, "rev-vdW-DF2": -1.41, "optB88-vdW": -1.33, "spread": "0.29 eV (18%)"}, "vibrations": "calculated"}, "log10_rate_of_the_fastest_reaction_per_site_per_second": {"r²SCAN+rVV10": [6.3, 6.2, 6.2], "rev-vdW-DF2": [6.3, 6.2, 6.1], "optB88-vdW": [6.2, 6.2, 6.1], "spread": [0.1, 0.0, 0.1]}}}, "co_reactant_on_what_the_precursor_leaves_at_250_C": {"Ta₂O₅": {"the_fragment": "It's the product of O–H* + MoCp₂H₂ → O–MoH(C₅H₅)₂* + H₂. The fragment is taken as given. By r²SCAN+rVV10 at 250 °C and 10 Pa it forms at 10^-2.0 s⁻¹ for each site. That first reaction has doubts of its own. An atom that is called the face's may be the fragment's.", "cell": "1.27 nm², 123 atoms before the gas, 1×1 k-points and 540 eV", "whole_molecule": {"held_by": "no bond or hydrogen bond, going by distances", "shortest_distances_Å": {"its H to the face's H": 2.24}, "bader_charge_of_the_bound_molecule_e": 0.0, "binding_energy_eV": {"r²SCAN+rVV10": -0.08, "rev-vdW-DF2": -0.06, "optB88-vdW": -0.09, "HSE06-D3(BJ)": -0.11, "ωB97M-V": -0.1, "spread": "0.05 eV"}, "vibrations": "calculated", "desorption": {"log10_rate_constant_per_second": {"r²SCAN+rVV10": ["at once", "at once", 13.0], "rev-vdW-DF2": ["at once", "at once", "at once"], "optB88-vdW": [12.9, 12.9, 12.9], "HSE06-D3(BJ)": [12.7, 12.7, 12.7], "ωB97M-V": [12.7, 12.8, 12.8]}}}, "fastest_reaction_by_r²SCAN+rVV10_at_250_C": {"equation": "MoH(C₅H₅)₂* + H₂ → MoH₂(C₅H₅)₂* + H*, with that H on an atom that held the fragment, and then MoC₁₀H₁₂ leaves to the gas", "doubts": ["Some of these results are doubtful; see the notes after them."], "sort": "scission of its H–H bond across the fragment's bond to the face", "lengths_at_its_top_Å": {"H–H, parting": 0.76, "H–O, forming": 2.06, "Mo–H, forming": 2.51}, "barrier_eV": {"r²SCAN+rVV10": 1.17, "rev-vdW-DF2": 1.15, "optB88-vdW": 1.12, "HSE06-D3(BJ)": 1.09, "ωB97M-V": 1.11, "spread": "0.08 eV (7%)"}, "top_eV": {"r²SCAN+rVV10": 1.1, "rev-vdW-DF2": 1.09, "optB88-vdW": 1.03, "HSE06-D3(BJ)": 0.98, "ωB97M-V": 1.01, "spread": "0.12 eV (11%)"}, "reaction_energy_with_the_by_product_in_the_gas_eV": {"r²SCAN+rVV10": 1.13, "rev-vdW-DF2": 1.01, "optB88-vdW": 1.29, "HSE06-D3(BJ)": 1.1, "ωB97M-V": 1.1, "spread": "0.28 eV (25%)"}, "desorption_barrier_of_the_by_product_eV": {"r²SCAN+rVV10": 1.35, "rev-vdW-DF2": 1.19, "optB88-vdW": 1.45, "HSE06-D3(BJ)": 1.59, "ωB97M-V": 1.43, "spread": "0.40 eV (30%)"}, "vibrations": "calculated", "log10_prefactor_per_second_at_250_C": 11.6, "notes_on_the_results": {"doubts": ["Its by-product was taken away and the rest relaxed. A short scan of any bond that held it met nothing harder than the reaction itself, but no saddle was searched for, so the rate is an upper limit.", "A path with a saddle 0.87 eV lower was passed over, for its poorer product or its other stages."]}}, "log10_rate_of_the_fastest_reaction_per_site_per_second": {"r²SCAN+rVV10": [-9.2, -6.5, -4.7], "rev-vdW-DF2": [-9.0, -6.4, -4.6], "optB88-vdW": [-8.3, -5.9, -4.1], "HSE06-D3(BJ)": [-7.8, -5.4, -3.8], "ωB97M-V": [-8.1, -5.7, -4.0], "spread": [1.4, 1.1, 0.9]}, "other_reactions": [{"equation": "MoH(C₅H₅)₂* + H₂ → MoH₂(C₅H₅)* + CpH", "r²SCAN+rVV10": {"top_eV": 1.92, "reaction_energy_with_the_by_product_in_the_gas_eV": 2.17, "the_same_with_the_product_settled_to_a_lower_form_which_the_rates_do_not_use_eV": 1.95}}]}}, "comparison": {"about": "These are calculated steps on ideal slabs, and no forecast of whether or where a film grows, even where the methods agree. A rule that we built on such steps called 22 of 50 published cases of selective deposition rightly (44%), where always saying “no selectivity” gets 25. What follows comes from the same states as the rates above. The precursor's uptake is how often an empty site gains it for at least a second. Where the bound molecule stays that long, every collision is assumed to count, less any that a calculated saddle before that state turns back. Otherwise it's the collisions times the chance of its likeliest reaction that leaves its central atom there. It has a range where a product can fall back or carry that atom off, or where the whole molecule, if it ignored its neighbours, would fill most sites but leaves within a second, as the further step that uses that state up takes a second or no time. Where r²SCAN+rVV10 has a by-product leave within that second, its calculated exit is the further step, and gives no range.", "log10_of_the_precursor's_uptake_on_Mo(110)_over_that_on_Ta₂O₅": {"r²SCAN+rVV10": ["0.0 to 6.5", 6.2, 5.9], "rev-vdW-DF2": [7.8, 7.3, 6.9], "optB88-vdW": ["0.0 to 4.3", 4.5, 4.5], "spread": [7.8, 2.8, 2.4]}, "at_250_C": "By r²SCAN+rVV10, on Mo(110) the precursor binds by 3.6 eV and stays, and is assumed to be taken up at every collision, which is an upper limit, as any barrier on its way in is left out. On Mo(110) its bound state already has a bond far longer than in the gas, and so is partly reacted. On Ta₂O₅ the precursor is taken up by reacting (O–H* + MoCp₂H₂ → O–MoH(C₅H₅)₂* + H₂), at about 10^-2 s⁻¹. On Ta₂O₅ that reaction may have an easier way than the one that is given, so the rate may be too low. Its calculated uptake is at least tenfold faster on Mo(110) by all 3 methods."}}